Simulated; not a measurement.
{"formula": "MgZn3O4", "space_group": "Cm", "property": "band gap's change with temperature", "method": {"name": "the non-adiabatic theory of Allen, Heine and Cardona, with r²SCAN's electrons and harmonic phonons from displaced atoms in a supercell, and a learned potential's thermal expansion", "program": "VASP 6.6.1, with our DFT code for the Born charges, the electronic permittivity and the expansion's effect on the gap; UPET 0.3.1 for the learned potentials; phonopy 4.13.0 to test the phonons; and our own scripts for the force constants, the longest polar waves, Fröhlich's estimate and the expansion", "known_error": "In our tests on tetrahedral group IV, III–V and II–VI semiconductors, 12 slopes near 300 K were typically 12% off measurement, mostly too gentle, and 15 zero-point shifts 40% off (most against the values in Miglio et al., arXiv:2011.12765), mostly too large in size, but other crystals may err far more: in LiH the method missed nearly all of the gap's measured fall from 0 to 300 K."}, "notes": ["Each shift, and each change of the cell, is from the static crystal, whose atoms are at rest. A band edge's shift is positive upward in energy. The edges' wave vectors are the ground state's, and a real or warm crystal may order its valleys otherwise. Excitons, spin–orbit coupling and the phonons' anharmonicity are left out.", "The thermal expansion is by the quasi-harmonic approximation to first order, in the learned potential PET-OMAD, on a structure that the potential relaxed and DFT didn't. Its strains are put on the cell that is given, and DFT gives their effect on the gap.", "Such potentials' expansions are typically 10 to 20% off measurement, and sometimes far more, and they often err on which axis expands more.", "The phonons were calculated in one supercell, of 96 atoms and with one wave vector for its electrons, and interpolated to a mesh of 22×22×14, with a correction for longer polar waves.", "A broadening of the levels by 20 meV leaves the polar phonons' part of the slope unsure by about 20%, and usually too steep.", "The interpolation has the atoms' dipoles but not their quadrupoles, which overstates the piezoelectric coupling to sound, and can steepen the gap's fall by a few hundredths of a meV/K.", "Fröhlich's binding, αħω, is what the field of the polar phonons alone would give a carrier at its band edge, and is only for comparison. Its mass is the square of the mean of √m over directions and over the edge's bands, a polar phonon's energy from the edge.", "The gap at 300 K is the ground state's gap plus the shift, so it has that gap's error.", "The remaining notes are on the crystal's structure and ground state.", "The gap of an oxide of Zn, Cd, In or tetravalent Sn in r²SCAN is often half the real one."], "values": {"slope_at_300_K_meV_per_K": -0.45, "zero_point_shift_meV": -299, "shift_at_300_K_meV": -372, "change_from_0_to_300_K_meV": -73, "band_gap_at_300_K_in_r²SCAN_eV": 1.45, "by_vibrations_at_a_fixed_lattice": {"slope_at_300_K_meV_per_K": -0.42, "zero_point_shift_meV": -283, "shift_at_300_K_meV": -356}, "by_thermal_expansion": {"slope_at_300_K_meV_per_K": -0.02, "zero_point_shift_meV": -16, "shift_at_300_K_meV": -17}, "valence_edge_at_a_fixed_lattice": {"at": "Γ", "slope_at_300_K_meV_per_K": 0.24, "zero_point_shift_meV": 182, "shift_at_300_K_meV": 221}, "conduction_edge_at_a_fixed_lattice": {"at": "Γ", "slope_at_300_K_meV_per_K": -0.19, "zero_point_shift_meV": -102, "shift_at_300_K_meV": -135}, "frohlich_coupling": {"hole": 2.7, "electron": 0.94}, "frohlich_binding_meV": {"hole": 200, "electron": 68}, "frohlich_mass_m_e": {"hole": 2.1, "electron": 0.25}, "mean_electronic_permittivity": 3.8, "mean_static_permittivity": 8.0, "mean_polar_phonon_meV": 73, "mean_phonon_meV": 43, "rms_displacement_along_one_axis_pm": {"O": {"0 K": 5.4, "300 K": 8.1}, "Mg": {"0 K": 5.0, "300 K": 8.0}, "Zn": {"0 K": 4.2, "300 K": 8.4}}, "volume_change_in_a_learned_potential_percent": {"0 K": 0.77, "300 K": 0.83}, "axes_change_at_300_K_in_a_learned_potential_percent": {"a": 0.22, "b": 0.28, "c": 0.38}}, "measured": ["Measured on Mg0.25Zn0.75O (alloy, wurtzite, P63mc): band gap 3.8 eV (film, 300 K, optical absorption).", "Measured on MgZn3O4 (alloy, P63mc): band gap 3.83 eV (film, optical absorption)."], "structure": {"cell": {"a": 11.784, "b": 3.25, "c": 5.609, "beta": 118.43}, "sites": [["Mg", "2a", 0, 0, 0], ["Zn", "2a", 0.2474, 0, 0.9094], ["Zn", "2a", 0.4985, 0, 0.495], ["Zn", "2a", 0.7481, 0, 0.4147], ["O", "2a", 0.0565, 0, 0.7219], ["O", "2a", 0.3064, 0, 0.3042], ["O", "2a", 0.5571, 0, 0.2204], ["O", "2a", 0.8096, 0, 0.8084]], "relaxed_in": "r²SCAN", "starting_structure": "a calculated one from the Materials Project"}, "ground_state": {"method": "r²SCAN", "program": "our DFT code", "energy_above_hull_meV_per_atom": 25, "band_gap_eV": 1.82, "magnetic_order": "none"}, "notes_on_the_results": {"notes": ["A second learned potential, PET-MAD, gives its own expansion, likewise of a structure that it relaxed, which moves the gap by −15 meV at 0 K and −17 meV at 300 K, with a slope of −0.023 meV/K.", "Halving that mesh moves the shifts at 0 and 300 K by 24 and 12 meV, and the slope by 0.05 meV/K.", "In VASP's runs for the vibrations, the gap between the wave vectors of the ground state's edges is 1.81 eV before any shift."]}, "run_times": {"this_property": ["Our DFT code, r²SCAN single point, 8 runs (8 atoms): from 6 s (160 k-points) to 16 s (384 k-points) on 4 vCPUs (AMD EPYC), summing to 1.8 min.", "Our DFT code, r²SCAN DFPT permittivity and Born charges with their ground state (8 atoms, 160 k-points, further k-points of its own for the field's response): 32 s on 16 vCPUs (AMD EPYC).", "The learned potential PET-OMAD, relaxation, and quasi-harmonic phonons in supercells (8-atom unit cell): 90 s on 4 vCPUs (AMD EPYC).", "Our DFT code, r²SCAN single point with band energies, 9 runs (8 atoms, 96 k-points): from 8 s (bands at 10 k-points) to 12 s (bands at 85 k-points) on 4 vCPUs, summing to 95 s.", "The learned potential PET-MAD, relaxation, and quasi-harmonic phonons in supercells (8-atom unit cell): 4.1 min on 4 vCPUs (AMD EPYC)."]}}